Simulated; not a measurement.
{"material": "amorphous SiO₂/largely crystalline HfO₂ with an oxide layer of 50% Al and 50% Be, at 3.6×10¹⁴ cations/cm²", "family": "thinner and thicker dipole layers between amorphous silica and largely crystalline hafnia", "design": {"dopant": "Be", "codopant": "Al", "share": 50, "cations": 4}, "added_cations_1e14_per_cm2": {"Al": 1.81, "Be": 1.81}, "method": "Learned potentials made this structure. NEP89 quenched the two films, and PET-MAD relaxed them, and then, with every mass set to 25 u, melted the middle of the stack at 5000 K, held it at 3200 K for 4.5 ps, cooled it to 1400 K in 9 ps and then to 100 K, and relaxed it. r²SCAN at 500 eV (PAW, Γ point, dipole correction) then relaxed it for up to 12 steps, towards 0.12 eV/Å. Atoms tagged 0 stayed where the potentials put them, and those tagged 2 moved as one body. The undoped stacks' and crystalline oxides' values were calculated beforehand in the DFT code, with the same PAW files. A threshold shift is the vacuum step of a blank, which is the same stack with a layer of HfO₂, less this stack's. The blank's layer has as many cations as this one. What HSE06 adds to the blank is taken from a blank with eight. No cell was tested for whether bonds still join the silica to the hafnia.", "check_against_measurements": "At this dose the method failed its check. With La, Al and Y, mean shifts from the blank were 0.165 V off, where predicting no shift gives 0.166, though the three came out in the measured order. From the stack with no layer, which wasn't the check's zero, they were 0.05 V off. The measured values were interpolated or scaled from other doses, and the other elements and quantities are unchecked at this one. Measured with Al alone, in other stacks: +40 mV for each 10¹⁴/cm² (Suarez-Segovia et al., IEEE Electron Device Letters), and +0.12 V for 0.56 nm of its oxide (Zheng et al., IEEE Transactions on Electron Devices, 2022). No measured shift was compared for Be.", "limits": "There is no silicon channel, gate metal or fixed charge, and the layer was put at the interface by hand. The potentials have no explicit long-range electrostatics. PET-MAD's energies favour large dipoles more than r²SCAN's do, so it probably exaggerates differences between layers. The slab's free faces can set its gap. The melt's height is fixed by an assumed volume for each oxide, which the added thickness mostly repeats.", "note": "This is one small glass. Its step scatters from glass to glass by 0.6 to 1.2 V, depending on the layer, so only the mean of many is a prediction. A state's shares are as the DFT code divides it among the atoms, and another division would give other shares.", "zero_of_the_shifts": "The blank only adds HfO₂ to HfO₂, which should shift nothing, yet its vacuum step lies 0.21 ± 0.05 V from that of the stack with no layer, for an unknown cause. So the zero of these shifts is unsure by about that much, and those from the blank were mostly more negative than the measured ones.", "threshold_shift_of_all_cells_V": {"mean": 0.135, "standard_error": 0.071, "cells": 126, "mean_from_the_stack_with_no_layer": 0.341}, "r2SCAN": {"vacuum_step_hafnia_less_silica_eV": -0.839, "slab_gap_eV": 4.107, "highest_filled_state_shares": {"O": 0.95, "Si": 0.0, "Hf": 0.01, "Be": 0.0, "Al": 0.04}, "lowest_empty_state_shares": {"O": 0.44, "Si": 0.0, "Hf": 0.56, "Be": 0.0, "Al": 0.0}, "threshold_shift_V": -0.693, "largest_force_left_eV_per_angstrom": 0.068, "dopants": {"Al": {"effective_coordination_number": 3.91, "oxygen_bond_angstrom": 1.747, "share_of_its_oxygens_on_Si": 0.43, "share_of_its_oxygens_on_Hf": 0.57}, "Be": {"effective_coordination_number": 2.96, "oxygen_bond_angstrom": 1.516, "share_of_its_oxygens_on_Si": 0.4, "share_of_its_oxygens_on_Hf": 0.6}}, "Si_O_Si_bridges": 42, "oxygens_on_one_Si": 11, "O_O_bonds": 0}, "structure_from_the_learned_potentials": {"cell_angstrom": [10.5, 10.5, 27.0], "elements": "O O O O O O Si O Si Si Si O O O O O Si Si Si O O O O O O Si Si Si O O O Si O O O O Si O O O O Si O O O O Si Si O O Si Si O O Si O O O O O Si Si Si Si O O O Si O O O Si O O Hf O O Hf Hf Hf O O O Hf O O O O Hf O O O Hf O O Hf O O O O Hf O Hf O O Hf O O O O O O Hf Hf Hf O Hf Hf O O O Hf Hf O Hf O O O Hf O Hf O O O O O O O O Hf Hf O O Hf Be Al O O Be O Al O O", "tags": "010001100100101110101101100111011110100001101111011100001100000110101010222211121121122122122121222111221222211122111111122211121211212121222211111111111", "positions_angstrom": [[2.609, 7.785, 8.12], [7.138, 2.283, 11.266], [5.663, 5.964, 8.337], [4.306, 8.141, 6.172], [8.296, 1.01, 6.008], [9.346, 8.81, 10.225], [5.717, 3.55, 14.321], [8.242, 5.737, 7.332], [5.286, 4.387, 8.271], [9.188, 4.712, 11.253], [10.488, 8.053, 6.286], [6.395, 3.799, 7.261], [2.863, 0.957, 12.328], [2.153, 3.563, 5.552], [5.448, 3.852, 9.846], [0.924, 10.111, 9.541], [2.485, 1.322, 13.904], [8.825, 5.439, 5.845], [0.169, 8.677, 9.372], [3.838, 4.085, 7.609], [4.819, 0.848, 10.242], [2.264, 2.902, 13.896], [0.274, 1.742, 5.842], [5.631, 3.943, 12.709], [7.341, 8.214, 11.928], [6.728, 1.001, 6.338], [0.624, 3.317, 6.086], [2.587, 8.096, 11.356], [7.654, 7.104, 9.575], [9.404, 1.141, 10.529], [6.477, 1.127, 7.966], [5.807, 0.158, 9.133], [2.198, 8.184, 12.87], [6.957, 9.764, 9.836], [0.271, 7.597, 18.021], [6.797, 8.0, 7.356], [0.734, 3.923, 9.193], [1.538, 8.068, 5.768], [9.853, 0.628, 8.036], [2.889, 5.972, 6.096], [6.051, 10.086, 5.915], [2.336, 6.698, 9.37], [1.013, 2.357, 9.644], [4.785, 4.361, 5.192], [3.193, 9.426, 10.752], [1.825, 5.177, 9.298], [3.993, 0.139, 11.485], [0.08, 1.011, 9.453], [9.567, 6.902, 5.548], [9.839, 4.441, 9.777], [8.669, 1.912, 11.74], [7.763, 8.484, 10.44], [9.976, 4.324, 5.516], [4.895, 9.647, 8.236], [7.15, 6.618, 8.149], [6.222, 2.207, 5.355], [3.374, 6.842, 10.618], [1.227, 7.686, 10.242], [7.487, 4.775, 5.082], [0.604, 3.731, 7.64], [3.409, 4.463, 6.075], [5.507, 8.925, 6.918], [6.265, 3.812, 5.641], [6.376, 3.732, 11.223], [8.237, 6.391, 13.72], [0.049, 7.833, 7.937], [4.358, 3.722, 15.264], [2.859, 7.511, 6.536], [9.977, 5.915, 11.898], [9.984, 9.557, 5.937], [5.03, 9.965, 12.499], [9.77, 0.587, 6.429], [8.944, 3.581, 19.903], [1.951, 8.832, 19.91], [7.194, 10.246, 20.389], [3.694, 1.186, 21.918], [0.197, 4.911, 18.223], [4.133, 0.847, 16.729], [1.884, 3.617, 17.812], [5.446, 2.333, 21.491], [3.619, 7.43, 18.226], [6.585, 4.477, 15.387], [3.699, 8.877, 21.869], [7.427, 6.319, 15.557], [6.058, 6.6, 17.066], [1.947, 6.11, 20.101], [7.197, 6.437, 21.913], [8.822, 7.531, 16.399], [7.196, 4.996, 20.387], [1.946, 3.582, 19.906], [1.828, 7.799, 15.937], [5.449, 3.579, 19.904], [3.695, 10.245, 20.392], [6.076, 7.398, 14.213], [8.946, 8.83, 19.907], [9.072, 3.676, 17.651], [0.197, 6.436, 21.915], [5.444, 0.859, 20.103], [7.196, 1.187, 21.913], [8.752, 1.0, 13.049], [0.171, 6.293, 16.459], [1.634, 4.681, 16.116], [8.945, 2.334, 21.488], [3.697, 3.628, 21.863], [7.001, 9.893, 14.839], [1.948, 7.581, 21.493], [1.946, 0.86, 20.102], [0.195, 1.188, 21.916], [3.698, 6.435, 21.914], [2.412, 1.86, 16.935], [0.191, 2.423, 18.005], [3.7, 4.53, 18.183], [0.196, 10.247, 20.391], [3.696, 4.996, 20.387], [9.095, 8.993, 17.688], [9.255, 10.294, 16.143], [5.467, 4.125, 17.326], [5.326, 9.252, 14.295], [7.245, 4.42, 18.214], [9.065, 5.064, 16.203], [6.397, 2.103, 14.444], [5.447, 7.582, 21.489], [1.946, 2.333, 21.491], [0.195, 8.878, 21.866], [5.373, 8.266, 17.864], [5.464, 2.17, 17.272], [3.788, 0.659, 14.735], [8.946, 0.857, 20.101], [2.084, 8.535, 17.82], [5.444, 8.83, 19.904], [8.022, 1.032, 14.834], [7.176, 9.473, 18.184], [5.447, 6.108, 20.098], [4.761, 9.326, 16.26], [7.194, 8.879, 21.863], [3.535, 10.133, 18.251], [7.196, 3.63, 21.865], [9.075, 2.286, 16.124], [0.193, 3.629, 21.862], [0.196, 4.997, 20.388], [8.947, 7.582, 21.492], [8.947, 6.109, 20.101], [0.422, 10.14, 18.078], [0.307, 1.042, 16.515], [7.186, 7.291, 13.071], [2.748, 4.336, 14.709], [0.261, 6.557, 14.405], [9.412, 3.316, 12.076], [9.714, 6.304, 13.328], [1.196, 0.705, 14.726], [1.925, 7.14, 14.26], [3.022, 5.865, 14.032], [7.554, 4.856, 11.112]]}, "structure_after_r2SCAN": {"cell_angstrom": [10.5, 10.5, 27.0], "elements": "O O O O O O Si O Si Si Si O O O O O Si Si Si O O O O O O Si Si Si O O O Si O O O O Si O O O O Si O O O O Si Si O O Si Si O O Si O O O O O Si Si Si Si O O O Si O O O Si O O Hf O O Hf Hf Hf O O O Hf O O O O Hf O O O Hf O O Hf O O O O Hf O Hf O O Hf O O O O O O Hf Hf Hf O Hf Hf O O O Hf Hf O Hf O O O Hf O Hf O O O O O O O O Hf Hf O O Hf Be Al O O Be O Al O O", "tags": "010001100100101110101101100111011110100001101111011100001100000110101010222211121121122122122121222111221222211122111111122211121211212121222211111111111", "positions_angstrom": [[2.609, 7.785, 8.12], [7.214, 2.28, 11.19], [5.663, 5.964, 8.337], [4.306, 8.141, 6.172], [8.296, 1.01, 6.008], [9.387, 8.823, 10.227], [5.877, 3.545, 14.225], [8.242, 5.737, 7.332], [5.286, 4.387, 8.271], [9.247, 4.693, 11.21], [10.488, 8.053, 6.286], [6.395, 3.799, 7.261], [2.915, 0.976, 12.188], [2.153, 3.563, 5.552], [5.476, 3.839, 9.822], [0.972, 10.098, 9.485], [2.621, 1.365, 13.763], [8.825, 5.439, 5.845], [0.2, 8.675, 9.364], [3.838, 4.085, 7.609], [4.88, 0.902, 10.192], [2.438, 2.948, 13.737], [0.274, 1.742, 5.842], [5.736, 3.957, 12.635], [7.367, 8.246, 11.901], [6.728, 1.001, 6.338], [0.624, 3.317, 6.086], [2.692, 8.151, 11.268], [7.688, 7.117, 9.557], [9.505, 1.194, 10.492], [6.477, 1.127, 7.966], [5.835, 0.151, 9.112], [2.372, 8.293, 12.793], [7.001, 9.769, 9.794], [0.501, 7.636, 17.84], [6.797, 8.0, 7.356], [0.804, 3.884, 9.185], [1.538, 8.068, 5.768], [9.853, 0.628, 8.036], [2.889, 5.972, 6.096], [6.051, 10.086, 5.915], [2.358, 6.689, 9.361], [1.149, 2.318, 9.579], [4.785, 4.361, 5.192], [3.25, 9.466, 10.595], [1.857, 5.169, 9.298], [4.045, 0.148, 11.383], [0.156, 1.011, 9.411], [9.567, 6.902, 5.548], [9.883, 4.321, 9.757], [8.735, 1.922, 11.697], [7.8, 8.499, 10.412], [9.976, 4.324, 5.516], [4.895, 9.647, 8.236], [7.15, 6.618, 8.149], [6.222, 2.207, 5.355], [3.444, 6.868, 10.56], [1.276, 7.699, 10.238], [7.487, 4.775, 5.082], [0.604, 3.731, 7.64], [3.409, 4.463, 6.075], [5.507, 8.925, 6.918], [6.265, 3.812, 5.641], [6.452, 3.728, 11.154], [8.389, 6.385, 13.591], [0.049, 7.833, 7.937], [4.523, 3.765, 15.151], [2.859, 7.511, 6.536], [10.082, 5.909, 11.765], [9.984, 9.557, 5.937], [5.065, 9.914, 12.367], [9.77, 0.587, 6.429], [9.165, 3.617, 19.702], [2.172, 8.868, 19.709], [7.416, 10.281, 20.188], [3.916, 1.222, 21.716], [0.412, 4.948, 18.027], [4.319, 0.879, 16.53], [2.102, 3.656, 17.611], [5.667, 2.369, 21.29], [3.831, 7.474, 18.072], [6.787, 4.434, 15.281], [3.921, 8.913, 21.668], [7.629, 6.276, 15.447], [6.244, 6.608, 16.919], [2.169, 6.146, 19.9], [7.418, 6.472, 21.712], [9.012, 7.513, 16.262], [7.417, 5.031, 20.186], [2.168, 3.618, 19.705], [2.05, 7.778, 15.77], [5.67, 3.615, 19.704], [3.917, 10.281, 20.191], [6.217, 7.345, 14.139], [9.167, 8.866, 19.706], [9.28, 3.702, 17.47], [0.419, 6.472, 21.714], [5.666, 0.894, 19.902], [7.418, 1.223, 21.712], [8.837, 0.946, 12.955], [0.378, 6.323, 16.293], [1.849, 4.734, 15.927], [9.166, 2.369, 21.287], [3.919, 3.664, 21.662], [7.076, 9.89, 14.75], [2.17, 7.617, 21.292], [2.168, 0.896, 19.901], [0.417, 1.224, 21.714], [3.919, 6.47, 21.712], [2.617, 1.897, 16.749], [0.409, 2.47, 17.813], [3.899, 4.571, 18.007], [0.418, 10.283, 20.19], [3.918, 5.031, 20.186], [9.304, 8.998, 17.508], [9.453, 10.278, 15.959], [5.672, 4.119, 17.22], [5.45, 9.183, 14.141], [7.472, 4.477, 18.03], [9.296, 5.053, 16.0], [6.543, 2.094, 14.317], [5.668, 7.618, 21.288], [2.168, 2.369, 21.29], [0.417, 8.914, 21.665], [5.578, 8.289, 17.673], [5.676, 2.165, 17.1], [3.935, 0.707, 14.557], [9.168, 0.893, 19.9], [2.315, 8.576, 17.631], [5.666, 8.866, 19.703], [8.145, 0.993, 14.745], [7.382, 9.498, 17.972], [5.668, 6.143, 19.897], [4.842, 9.3, 16.072], [7.415, 8.914, 21.662], [3.744, 10.191, 18.069], [7.418, 3.665, 21.664], [9.201, 2.268, 16.008], [0.415, 3.665, 21.661], [0.417, 5.033, 20.187], [9.168, 7.618, 21.291], [9.168, 6.145, 19.9], [0.618, 10.176, 17.898], [0.472, 1.07, 16.356], [7.297, 7.259, 12.997], [2.946, 4.385, 14.521], [0.429, 6.604, 14.23], [9.425, 3.336, 12.111], [9.861, 6.331, 13.189], [1.334, 0.746, 14.571], [2.1, 7.154, 14.095], [3.178, 5.885, 13.774], [7.624, 4.853, 11.016]]}, "run_times": ["melt and quench of 2 cells with the learned potential PET-MAD, 64 runs (153 atoms): 2,022 to 5,559 s each on 4 vCPUs (AMD EPYC, Intel Xeon).", "r²SCAN relaxation, 128 runs (153 atoms): 87 to 717 s each on 16 vCPUs (AMD EPYC, Intel Xeon).", "HSE06 single point, 4 runs (153 atoms): 352 to 826 s each on 16 vCPUs (AMD EPYC, Intel Xeon)."]}